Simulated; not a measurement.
{"series": "A molecule breaks one of a surface atom's bonds (the etchant: F₂; the proton's relay: none; the surface: Si(100)-(2×1), with one H on each dimer atom; the site: 1; the bond: to *SiH (a dimer bond); the atom's end groups: H; the atom's bonds to the solid: 3)", "what_changes": "the O atoms in its back bonds", "about": "These values are gathered from the members' own records, and the series may have further members that aren't given here. A pair of members is compared in the methods that have both. The methods disagree on it if two put it in opposite orders, each by more than any stated margin, and it's otherwise too close to tell if one is within that margin. Signs are counted likewise. A percentage is null where the mean size is within the margin. Agreement between methods doesn't show that they're right.", "quantities": [{"quantity": "the reaction energy, in eV", "methods_and_checks": [{"for": ["0", "2"], "about": "Plane-wave PAW DFT on slabs in the DFT code, with no zero-point terms. A learned potential proposed the structures, r²SCAN+rVV10 converged them, and any other method is a single point on those. Where 17 saddles from the same search were set against experiments, mostly for small molecules on silicon and metals, r²SCAN+rVV10's energy from the gas was off by 0.38 eV on average (70% of their mean size), and too low in 16. Against seven measured activation energies of eliminations from silanes, halodisilanes and germanes in the gas, r²SCAN+rVV10 with zero-point terms was off by 0.18 eV on average (8%), and missed our mark on the changes between like reactions (0.28 eV off, or about 100% of their mean size). On those molecules ωB97M-V (7%) and CCSD(T) (5%) met our marks. The highest step of one atom's removal didn't predict the measured activation energies of eight whole etches of Si and SiO₂, and missed our mark. Three of those, all by halogens or their atoms, had a stage for which no path to a stable product was found, and the other five were off by 0.8 eV on average (about 80%). RPBE has no dispersion term, so can put a state that dispersion binds, as it does a large adsorbed molecule, far too high. The methods' agreement is therefore also counted without it."}, {"for": ["1"], "about": "Plane-wave PAW DFT on slabs in the DFT code, with no zero-point terms. A learned potential proposed the structures, r²SCAN+rVV10 converged them, and any other method is a single point on those. Where 17 saddles from the same search were set against experiments, mostly for small molecules on silicon and metals, r²SCAN+rVV10's energy from the gas was off by 0.38 eV on average (70% of their mean size), and too low in 16. Against seven measured activation energies of eliminations from silanes, halodisilanes and germanes in the gas, r²SCAN+rVV10 with zero-point terms was off by 0.18 eV on average (8%), and missed our mark on the changes between like reactions (0.28 eV off, or about 100% of their mean size). On those molecules ωB97M-V (7%) and CCSD(T) (5%) met our marks. The highest step of one atom's removal didn't predict the measured activation energies of eight whole etches of Si and SiO₂, and missed our mark. Three of those, all by halogens or their atoms, had a stage for which no path to a stable product was found, and the other five were off by 0.8 eV on average (about 80%). RPBE has no dispersion term, so can put a state that dispersion binds, as it does a large adsorbed molecule, far too high. The methods' agreement is therefore also counted without it. A value “on a cluster” is a hybrid's on the slab, corrected to the named method on a cluster that is cut from it, and so isn't independent of that hybrid's."}], "members": [{"member": "0", "note": "Its own record lists a doubt. A search for the etchant's first reaction there has a record of its own. It's to the lowest product found. The first search's product gives -7.86 eV in r²SCAN+rVV10.", "r²SCAN+rVV10": -7.94, "HSE06-D3(BJ)": -7.77, "rev-vdW-DF2": -7.57, "RPBE": -6.98, "ωB97M-V": -8.06}, {"member": "1", "note": "Its own record lists a doubt. A search for the etchant's first reaction there has a record of its own. It's to the lowest product found. The path's own is -8.37 eV in r²SCAN+rVV10.", "r²SCAN+rVV10": -8.45, "CCSD(T) on a cluster": -8.57, "HSE06-D3(BJ)": -8.26, "rev-vdW-DF2": -8.03, "RPBE": -7.43, "ωB97M-V": -8.59}, {"member": "2", "note": "Its own record lists a doubt. A search for the etchant's first reaction there has a record of its own. It's to the lowest product found. The first search's product gives -8.72 eV in r²SCAN+rVV10.", "r²SCAN+rVV10": -8.77, "HSE06-D3(BJ)": -8.57, "rev-vdW-DF2": -8.36, "RPBE": -7.82, "ωB97M-V": -8.9}], "agreement": {"margin": 0.03, "all methods but RPBE and CCSD(T) on a cluster": {"on_each_member's_sign": {"agree": 3, "disagree": 0}, "on_each_pair's_order": {"agree": 3, "disagree": 0}}, "all methods": {"on_each_member's_sign": {"agree": 3, "disagree": 0}, "on_each_pair's_order": {"agree": 3, "disagree": 0}}, "HSE06-D3(BJ) against r²SCAN+rVV10": {"on_each_member's_sign": {"agree": 3, "disagree": 0}, "on_each_pair's_order": {"agree": 3, "disagree": 0}, "mean_difference": 0.187, "mean_absolute_difference_as_percent_of_the_mean_size": 2.2, "mean_absolute_difference_in_changes_between_members_as_percent_of_their_mean_size": 3.6}, "rev-vdW-DF2 against r²SCAN+rVV10": {"on_each_member's_sign": {"agree": 3, "disagree": 0}, "on_each_pair's_order": {"agree": 3, "disagree": 0}, "mean_difference": 0.4, "mean_absolute_difference_as_percent_of_the_mean_size": 4.8, "mean_absolute_difference_in_changes_between_members_as_percent_of_their_mean_size": 6.0}, "ωB97M-V against r²SCAN+rVV10": {"on_each_member's_sign": {"agree": 3, "disagree": 0}, "on_each_pair's_order": {"agree": 3, "disagree": 0}, "mean_difference": -0.13, "mean_absolute_difference_as_percent_of_the_mean_size": 1.6, "mean_absolute_difference_in_changes_between_members_as_percent_of_their_mean_size": 2.4}, "RPBE against r²SCAN+rVV10": {"on_each_member's_sign": {"agree": 3, "disagree": 0}, "on_each_pair's_order": {"agree": 3, "disagree": 0}, "mean_difference": 0.977, "mean_absolute_difference_as_percent_of_the_mean_size": 11.6, "mean_absolute_difference_in_changes_between_members_as_percent_of_their_mean_size": 8.4}}}]}